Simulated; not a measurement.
{"formula": "Bi3PS3", "space_group": "P2_1/m", "property": "effective masses", "method": {"name": "r²SCAN+rVV10 without spin–orbit coupling or phonons, as the bare bands' conductivity masses, averaged over each edge's carriers at 300 K", "program": "The DFT code and BoltzTraP2 26.3.1", "known_error": "In our tests on two lead chalcogenides, of whose gaps spin–orbit coupling takes much, masses without it were about four times the measured ones or more."}, "notes": ["The layers lie in the ab plane.", "A carrier's mass is the harmonic mean over directions.", "The distance to the next band is the least at one k-point, among the states within 0.1 eV of the edge.", "Coordinates of k are in the reciprocal axes of the conventional cell.", "The remaining notes are on the crystal's structure and ground state.", "Without spin–orbit coupling, the gap in r²SCAN+rVV10 of a compound of Pb, Bi or Po can be far wider than the real one, as it is in PbTe and Bi₂Te₃.", "With spin–orbit coupling a gap in r²SCAN+rVV10 is usually too narrow, so it needn't be nearer the real one than the gap without."], "caution": "Some of these results are doubtful; see the notes after them.", "structure": {"cell": {"a": 8.073, "b": 4.076, "c": 11.437, "beta": 99.78}, "sites": [["Bi", "2e", 0.0944, 0.25, 0.3549], ["Bi", "2e", 0.2275, 0.25, 0.8982], ["Bi", "2e", 0.5968, 0.25, 0.3552], ["P", "2e", 0.1687, 0.25, 0.6498], ["S", "2e", 0.0255, 0.25, 0.1279], ["S", "2e", 0.5409, 0.25, 0.124], ["S", "2e", 0.6688, 0.25, 0.6258]], "relaxed_in": "r²SCAN+rVV10", "starting_structure": "a calculated one from the Alexandria database"}, "values": {"electron_mass_mₑ": 0.26, "electron_masses_by_direction_mₑ": {"along b": 0.19, "at 2° from the normal to the bc plane": 0.24, "at 2° from c": 0.5}, "electron_mass_within_layers_mₑ": 0.21, "electron_density_of_states_mass_mₑ": 0.51, "effective_density_of_conduction_states_at_300_K_per_cm3": 9.2e+18, "conduction_bottom_at": "near k = (0.08, 0, −0.18)", "distance_to_the_next_conduction_band_eV": 0.16, "hole_mass_mₑ": 0.2, "hole_masses_by_direction_mₑ": {"along b": 0.11, "at 3° from a": 0.22, "at 3° from the normal to the ab plane": 0.97}, "hole_mass_within_layers_mₑ": 0.14, "hole_density_of_states_mass_mₑ": 0.47, "effective_density_of_valence_states_at_300_K_per_cm3": 8e+18, "valence_top_at": "near k = (0.11, 0, −0.26)", "distance_to_the_next_valence_band_eV": 0.18}, "ground_state": {"method": "r²SCAN+rVV10", "program": "dft", "energy_above_hull_meV_per_atom": 71, "magnetic_order": "none"}, "notes_on_the_results": {"notes": ["Spin–orbit coupling, which is left out, takes much of HSE06's gap, so the real masses may be far from these, and even several times lighter.", "Spin–orbit coupling may invert these bands, which would make these masses false.", "The remaining notes are on the crystal's structure and ground state.", "The crystal's relaxation moved far from the starting structure."]}, "run_times": {"this_property": ["r²SCAN+rVV10 single point with band energies, 6 runs (14 atoms, 60 k-points): from 11 s (bands at 44 k-points) to 22 s (bands at 320 k-points) on 16 vCPUs (AMD EPYC), summing to 1.7 min.", "r²SCAN+rVV10 single point with band energies (14 atoms, 60 k-points, bands at 1 k-point): 16 s on 4 vCPUs (AMD EPYC).", "BoltzTraP2, band interpolation and Boltzmann transport (14 atoms, 5 bands, 775 irreducible k-points): 19 s on 4 vCPUs (Intel Xeon).", "Together these used 29 vCPU-minutes."]}}